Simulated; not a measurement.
{"reaction": "SiMe3(NMe2) → SiMe2(NMe2) + Me", "what": "Loss of Me from (dimethylamino)trimethylsilane (DMATMS) as a radical, in the gas", "ligands": {"Me": "methyl", "NMe2": "dimethylamido"}, "about": "Each species is calculated as one uncharged molecule in vacuum, in its lowest form found, whatever its form in a real solid, liquid or vapour. Molecules are chosen to fill series, and some have never been made.", "series": ["Loss of Me from MMe3(NMe2) as a radical, in the gas", "Loss of X from Si(NMe2)X3 as a radical, in the gas", "Loss of Me from SiMe3Z as a radical, in the gas", "Loss of Me from SiMeₙ(NMe2)₄₋ₙ as a radical, in the gas"], "method": {"program": "The DFT code, in Gaussian basis sets, with all electrons and scalar relativity (X2C).", "structures": "Shapes, conformers and spins were searched with the learned potential OrbMol-v2. The lowest few of each spin were then relaxed in PBE0-D3(BJ), which also gave the harmonic vibrations. That used x2c-TZVPPall on C and H, and the energies' basis on other atoms.", "energies": "Single points on those structures, each with a search for lower electronic states, in x2c-TZVPPall (quadruple zeta from K on) with added diffuse functions, and with no counterpoise correction. Open shells are unrestricted, and so is a singlet where that lowers it. Each species has the spin that is lowest in ωB97M-V, which is the main method. ωB97M(2) is a double hybrid.", "CCSD(T)": "On restricted Hartree–Fock orbitals, in x2c-TZVPPall, plus MP2's change on going to x2c-QZVPPall with added diffuse functions. Hf to Hg instead have cc-pwCVTZ-PP and cc-pwCVQZ-PP, with core potentials. The valence is correlated, with any shells just under it, and the rest is frozen. It isn't extrapolated to a complete basis.", "thermal_terms": "An ideal gas at 1 bar, of rigid rotors with PBE0-D3(BJ)'s unscaled harmonic vibrations. The entropy of modes under about 100 cm⁻¹ is damped by Grimme's formula. Only one conformer counts, so entropies and free energies of floppy molecules are rough. All the methods share these terms, and the spin–orbit shift.", "charges_and_bond_orders": "Intrinsic charges and spin populations come from the DFT code's own form of intrinsic atomic orbitals, and bond orders are Wiberg–Mayer indices in similar orbitals.", "spin_orbit_coupling": "Only degenerate radicals' first-order lowering is counted, from their PBE0 orbitals, or for a free atom from the DFT code's built-in PBE atom."}, "check_against_measurements": "On 36 measured main-group bond enthalpies (nearly all to H, halogens or alkyls, and none of them to Ga or In), ωB97M-V is off by a mean of 10 kJ/mol (3.1%), and passes the marks that were set beforehand. Its changes between like molecules are 18% off, and 40 of the 40 clear ones have the right sign. The other methods' mean errors are PBE0-D3(BJ) 4.7% on 39, r²SCAN-D4 5.4% on 39, ωB97M(2) 3.3%, CCSD(T) 3.3% on 38. Cases that the two ωB97M functionals were probably fitted to don't count for those.", "check_of_the_search": "Of 139 random reactions that were searched again, with 2.5 times the effort and other random starts, 0 of 263 species and 2 of 32 saddles came out over 4 kJ/mol lower. The largest fall in a barrier was 41 kJ/mol (13%). The reaction enthalpies moved by a mean of 0.1 kJ/mol (0.04%). That leaves out 1 whose repeat hadn't ended.", "products_less_reactants": {"enthalpy_at_298_K_kJ_per_mol": {"ωB97M-V": 386.5, "PBE0-D3(BJ)": 363.5, "r²SCAN-D4": 346.2, "ωB97M(2)": 384.1, "CCSD(T)": 375.5}, "agreement": "The 5 values agree on its sign. They span 40 kJ/mol, or 10% of ωB97M-V's.", "its_parts_kJ_per_mol": {"ωB97M-V electronic energy": 400.9, "spin–orbit shift": 0.0, "PBE0-D3(BJ) zero-point energy": -19.4, "heating to 298 K": 5.1}, "PBE0-D3(BJ)_entropy_at_298_K_J_per_mol_K": 162, "ωB97M-V_Gibbs_energy_at_1_bar_kJ_per_mol": {"298 K": 338, "500 K": 305, "700 K": 272}, "D3(BJ)_dispersion's_part_of_PBE0's_value_kJ_per_mol": 9.1}, "the_broken_bond_in_PBE0-D3(BJ)": {"ligand": "Me", "distances_Å": {"Si–C": 1.878}, "bond_order": 0.84, "relaxed_force_constant_N_per_m": 275, "ligand's_intrinsic_charge_e": -0.33, "ligand's_Bader_charge_e": -0.72, "electronic_energy_to_part_the_unrelaxed_fragments_kJ_per_mol": 415, "their_relaxation_afterwards_kJ_per_mol": {"the rest": -1, "the ligand": -37}}, "ceilings_on_the_rate": {"method": "A rough ceiling, as no path was searched: the equilibrium constant, times the rate at which the two products would rejoin if every collision of hard spheres 5 Å across did so, and at most kT/h. A barrier to rejoining, a change of spin or the need to line up makes the real rate lower, perhaps by powers of ten. It's the forward rate alone, in the high-pressure limit, so a small molecule at a reactor's pressure can be far slower, and a surface far faster. The rates aren't checked against measurements, and an error of 10 kJ/mol changes one 8-fold at 300 °C. The methods share their entropies, whose error can be tenfold too, and isn't in the spread.", "200 °C": {"log10_of_the_rate_per_s": {"ωB97M-V": -24.1, "PBE0-D3(BJ)": -21.6, "r²SCAN-D4": -19.7, "ωB97M(2)": -23.8, "CCSD(T)": -22.9}, "spread_across_methods_in_powers_of_ten": 4.5, "in_ωB97M-V": {"set_by": "the products' parting", "ΔH_kJ_per_mol": 387, "log10_of_the_prefactor_of_exp(−ΔH/RT)_per_s": 18.6}}, "300 °C": {"log10_of_the_rate_per_s": {"ωB97M-V": -16.7, "PBE0-D3(BJ)": -14.6, "r²SCAN-D4": -13.0, "ωB97M(2)": -16.5, "CCSD(T)": -15.7}, "spread_across_methods_in_powers_of_ten": 3.7, "in_ωB97M-V": {"set_by": "the products' parting", "ΔH_kJ_per_mol": 386, "log10_of_the_prefactor_of_exp(−ΔH/RT)_per_s": 18.5}}, "400 °C": {"log10_of_the_rate_per_s": {"ωB97M-V": -11.5, "PBE0-D3(BJ)": -9.7, "r²SCAN-D4": -8.3, "ωB97M(2)": -11.3, "CCSD(T)": -10.6}, "spread_across_methods_in_powers_of_ten": 3.1, "in_ωB97M-V": {"set_by": "the products' parting", "ΔH_kJ_per_mol": 386, "log10_of_the_prefactor_of_exp(−ΔH/RT)_per_s": 18.4}}}, "species": [{"species": "SiMe3(NMe2)", "name": "(dimethylamino)trimethylsilane (DMATMS)", "formula": "C5H15NSi", "spin": "singlet", "starts_relaxed": {"by the learned potential": 24, "by DFT, until clearly higher": 1}, "in_PBE0-D3(BJ)": {"bonds_to_the_centre": [{"ligand": "Me", "count": 3, "distances_Å": {"Si–C": 1.871}, "bond_order": 0.88, "relaxed_force_constant_N_per_m": 285, "ligand's_intrinsic_charge_e": -0.3}, {"ligand": "NMe2", "count": 1, "distances_Å": {"Si–N": 1.735}, "bond_order": 0.84, "relaxed_force_constant_N_per_m": 375, "ligand's_intrinsic_charge_e": -0.37}], "angles_degrees": {"C–Si–C": [109, 110], "C–Si–N": [108, 113]}, "centre's_charge_e": {"intrinsic": 1.29, "Bader": 2.93}, "dipole_moment_D": 0.19, "highest_filled_level_eV": -6.03, "orbital_gap_eV": 5.78, "zero_point_energy_kJ_per_mol": 507.0, "entropy_at_298_K_J_per_mol_K": 431, "strongest_harmonic_infrared_bands_[cm⁻¹,km/mol]": [[854, 170], [870, 142], [1020, 134], [1271, 107], [2961, 193]], "atoms_Å": "Si 0.000 0.000 0.000; C 1.215 -1.249 -0.681; H 2.166 -0.756 -0.898; H 1.407 -2.047 0.040; H 0.869 -1.705 -1.610; C 0.744 0.875 1.477; H 1.713 1.300 1.202; H 0.903 0.184 2.307; H 0.120 1.698 1.832; C -0.365 1.272 -1.333; H -0.801 0.800 -2.217; H -1.072 2.025 -0.975; H 0.543 1.792 -1.649; C -2.029 -1.846 -0.319; N -1.422 -0.846 0.523; C -2.383 -0.205 1.385; H -1.278 -2.348 -0.930; H -2.792 -1.430 -0.996; H -2.522 -2.613 0.291; H -2.883 -0.947 2.020; H -3.170 0.328 0.828; H -1.895 0.514 2.045"}}, {"species": "SiMe2(NMe2)", "name": "(dimethylamido)dimethylsilicon", "formula": "C4H12NSi", "spin": "doublet", "⟨S²⟩_in_ωB97M-V": 0.752, "starts_relaxed": {"by the learned potential": 24, "by DFT, until clearly higher": 1}, "in_PBE0-D3(BJ)": {"bonds_to_the_centre": [{"ligand": "Me", "count": 2, "distances_Å": {"Si–C": 1.881}, "bond_order": 0.92, "relaxed_force_constant_N_per_m": 265, "ligand's_intrinsic_charge_e": -0.28}, {"ligand": "NMe2", "count": 1, "distances_Å": {"Si–N": 1.735}, "bond_order": 0.96, "relaxed_force_constant_N_per_m": 384, "ligand's_intrinsic_charge_e": -0.3}], "angles_degrees": {"C–Si–C": [110], "C–Si–N": [109]}, "centre's_charge_e": {"intrinsic": 0.87, "Bader": 2.13}, "centre's_intrinsic_spin_population": 0.74, "dipole_moment_D": 0.98, "highest_filled_level_eV": -4.61, "orbital_gap_eV": 3.32, "zero_point_energy_kJ_per_mol": 409.4, "entropy_at_298_K_J_per_mol_K": 399, "strongest_harmonic_infrared_bands_[cm⁻¹,km/mol]": [[849, 53], [1022, 129], [1261, 49], [2985, 205], [3035, 102]], "atoms_Å": "Si 0.000 0.000 0.000; C -0.390 1.216 1.381; H 0.535 1.704 1.695; H -1.084 1.988 1.034; H -0.819 0.734 2.260; C 0.924 0.878 -1.383; H 0.290 1.637 -1.853; H 1.800 1.376 -0.964; H 1.277 0.194 -2.156; C -2.576 -1.008 0.235; N -1.492 -0.617 -0.634; C -1.551 -1.277 -1.915; H -3.540 -0.759 -0.225; H -2.577 -2.087 0.440; H -2.518 -0.482 1.188; H -0.732 -0.952 -2.556; H -2.491 -1.034 -2.425; H -1.498 -2.371 -1.823"}}, {"species": "Me", "name": "methyl radical", "formula": "CH3", "smiles": "[CH3]", "spin": "doublet", "⟨S²⟩_in_ωB97M-V": 0.753}], "run_times": ["search over shapes, conformers and spins, with the learned potential OrbMol-v2, 3 runs (4 to 22 atoms): 14 to 35 s each on 4 vCPUs (AMD EPYC).", "PBE0-D3(BJ) relaxations and vibrations, in the DFT code, 2 runs (18 to 22 atoms): 39 to 59 s each on 8 vCPUs (AMD EPYC).", "single points in four functionals, with PBE0's charges and bond orders, in the DFT code, 2 runs (18 to 22 atoms): 54 to 65 s each on 8 vCPUs (AMD EPYC).", "PBE0-D3(BJ) relaxations and vibrations, in the DFT code (4 atoms): 14 s on 4 vCPUs (Intel Xeon).", "single points in four functionals, with PBE0's charges and bond orders, in the DFT code (4 atoms): 15 s on 4 vCPUs (AMD EPYC).", "CCSD(T) in a triple-zeta basis, and MP2 in a quadruple-zeta one, in the DFT code, 2 runs (18 to 22 atoms): 221 to 407 s each on 16 vCPUs (AMD EPYC).", "CCSD(T) in a triple-zeta basis, and MP2 in a quadruple-zeta one, in the DFT code (4 atoms): 4 s on 4 vCPUs (AMD EPYC).", "PBE0-D3(BJ) single points of the two unrelaxed fragments, in the DFT code (18 atoms): 7 s on 4 vCPUs (AMD EPYC)."]}